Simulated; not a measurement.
{"formula": "ScRu5Al4", "space_group": "P4/mmm", "property": "relaxed structure and formation energy", "method": {"name": "r²SCAN", "program": "dft", "known_error": "On alloys and other crystals with few anions or none in our tests, it missed measured formation enthalpies by 0.05 eV per atom and volumes by 1.5% on average. Its competing phases and elements may have used any of our builds. Put on one zero, their energies agreed within 0.13 meV per atom in nine of ten, but about one magnetic run in fifty ended in another state."}, "notes": ["A learned potential took the relaxation's first steps, and DFT finished it. No distortion of lower symmetry was looked for, except any that an order of spins or orbitals brings, so the crystal may be unstable against one.", "The hull is built from a list of measured and predicted phases of these elements, in the same method. Most of those were relaxed by a learned potential and then loosely by DFT, which in a few left the potential's cell as it was.", "In our tests the cohesive energies of 22 transition metals missed by 0.4 eV per atom on average, and a compound carries its elements' errors in proportion.", "The states at the Fermi level are averaged over about 0.1 eV.", "A label such as Ru1 counts that element's sites, in the structure's order.", "The formation energy is relative to hcp Sc (ferromagnetic in r²SCAN, unlike the real metal; the moments lower that metal by about 40 meV per Sc atom), hcp Ru and fcc Al.", "Our list of phases has no other structure of this formula, so none was compared."], "structure": {"cell": {"a": 3.033, "c": 15.087}, "sites": [["Sc", "1a", 0, 0, 0], ["Ru", "1d", 0.5, 0.5, 0.5], ["Ru", "2h", 0.5, 0.5, 0.1118], ["Ru", "2h", 0.5, 0.5, 0.3054], ["Al", "2g", 0, 0, 0.208], ["Al", "2g", 0, 0, 0.4025]], "relaxed_in": "r²SCAN", "before_relaxation": {"source": "a calculated one from the Alexandria database", "space_group": "P4/mmm", "cell": {"a": 3.058, "c": 15.175}, "sites": [["Sc", "1a", 0, 0, 0], ["Ru", "1d", 0.5, 0.5, 0.5], ["Ru", "2h", 0.5, 0.5, 0.1113], ["Ru", "2h", 0.5, 0.5, 0.3048], ["Al", "2g", 0, 0, 0.2073], ["Al", "2g", 0, 0, 0.4028]]}}, "values": {"formation_energy_eV_per_atom": -0.651, "energy_above_hull_meV_per_atom": 30, "cohesive_energy_eV_per_atom": 5.64, "band_gap_eV": 0.0, "states_at_fermi_level_per_eV_per_atom": 0.88, "unenhanced_sommerfeld_coefficient_mJ_per_K2_per_mol_of_atoms": 2.07, "density_g_per_cm3": 7.88, "volume_Å3_per_atom": 13.88, "magnetic_order": "none", "dimensions_of_bonding": 3, "is_polar": false, "nearest_neighbours_Å": {"Ru–Al": 2.59, "Sc–Ru": 2.73}, "neighbours": {"Sc": "8 Ru at 2.73 Å, 4 Sc at 3.03 Å and 2 Al at 3.14 Å", "Ru1": "8 Al at 2.60 Å and 6 Ru (2 at 2.94 and 4 at 3.03 Å)", "Ru2": "4 Al at 2.59 Å, 4 Sc at 2.73 Å and 5 Ru (1 at 2.92 and 4 at 3.03 Å)", "Ru3": "8 Al at 2.60 Å and 6 Ru (1 at 2.92, 1 at 2.94 and 4 at 3.03 Å)", "Al1": "8 Ru (4 at 2.59 and 4 at 2.60 Å), 5 Al (1 at 2.93 and 4 at 3.03 Å) and 1 Sc at 3.14 Å", "Al2": "8 Ru at 2.60 Å and 6 Al (1 at 2.93, 1 at 2.94 and 4 at 3.03 Å)"}, "lowest_mixture_of_other_formulas": [{"formula": "RuAl", "space_group": "Pm-3m", "share_of_atoms": 0.8, "formation_energy_eV_per_atom": -0.712, "structure_is_from": "the Materials Project"}, {"formula": "ScRu", "space_group": "Pm-3m", "share_of_atoms": 0.2, "formation_energy_eV_per_atom": -0.559, "structure_is_from": "the Materials Project"}], "energy_above_that_mixture_meV_per_atom": 30}, "notes_on_the_results": {"notes": ["No lower state came from starting with parallel or opposed spins. The first, coarse run had moments, which died in the relaxation."]}, "run_times": {"relaxation_and_ground_state": ["The learned potential PET-MAD, first guess at the structure, which DFT may not use (10 atoms): 16 s on 4 vCPUs (AMD EPYC).", "r²SCAN single point, 17 runs: from 8 s (10 atoms, 256 k-points, light settings) to 31 s (20 atoms, 128 k-points, spin-polarised, light settings) on 4 vCPUs (AMD EPYC), summing to 4.7 min.", "r²SCAN single point (20 atoms, 128 k-points, spin-polarised, light settings): 16 s on 16 vCPUs (AMD EPYC).", "r²SCAN relaxation, 2 runs (10 atoms, 288 k-points, spin-polarised, 4 steps): 10 to 11 s each on 16 vCPUs (AMD EPYC).", "r²SCAN single point with band energies (10 atoms, 324 k-points, bands at 162 k-points): 8 s on 16 vCPUs (AMD EPYC).", "Together these used 32 vCPU-minutes."]}}